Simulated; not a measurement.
{"formula": "Mg2SiO4", "space_group": "Pnma", "property": "phonon spectrum", "method": {"name": "harmonic phonons by finite displacements in r²SCAN", "program": "Our DFT code for the forces and phonopy 4.13 for the interpolation, with our own scripts for the force constants and sums", "known_error": "In our tests of r²SCAN on insulators without moments, the highest optical frequency at Γ, without any longitudinal shift, was typically 1.3% from the measured one (91 crystals) and the entropy at 298 K 1.2% (62), with nine in ten within about 6 and 4%, but one soft polar mode was 30% too low."}, "notes": ["The force constants are from frozen waves at 8 distinct wavevectors, on a superlattice that is at least 9 Å across.", "The LO–TO splitting is from Born charges and ε∞ found by perturbation theory in our DFT code with r²SCAN.", "The optical frequencies at Γ are without the shift of the longitudinal modes.", "On a superlattice under 10 Å across the displacements may be off by 5% or more, since it has few of the long waves on which they rest.", "The sums over the modes are given whether or not the crystal survives to each temperature, and leave out anharmonicity and thermal expansion.", "An instability between the calculated wavevectors could be missed, as could a weak one to a uniform strain.", "The Debye temperature is that of a Debye spectrum with the same mean frequency, and can lie far from the usual one, which rests on the sound waves.", "The dispersion's lines are in the reciprocal axes of the conventional cell, and run from Γ up to the wave that doubles the primitive cell. A point with * is interpolated, which is least sure for the lowest branches, and can make a real mode imaginary. At ζ = 0 the longitudinal modes have their shift for that direction. On a superlattice under 10 Å across, a low mode with * can be off by half or more, as one was in our test of HfVGe.", "Wavevectors q are in the reciprocal axes of the conventional cell.", "The remaining notes are on the crystal's structure and ground state.", "The gap in r²SCAN is typically 20 to 30% too narrow, by our tests."], "caution": "The crystal's structure or ground state is in some doubt; see the notes after the results.", "values": {"has_imaginary_modes": false, "highest_frequency_cm-1": 1076, "optical_frequencies_at_gamma_cm-1": [103, 145, 178, 187, 189, 193, 202, 203, 222, 229, 247, 248, 256, 276, 278, 278, 290, 291, 291, 294, 295, 307, 310, 318, 320, 321, 325, 331, 342, 345, 353, 358, 369, 379, 383, 384, 386, 396, 405, 412, 416, 420, 420, 426, 427, 439, 444, 459, 475, 478, 480, 505, 506, 508, 513, 529, 532, 544, 580, 584, 590, 604, 607, 626, 630, 826, 835, 836, 838, 857, 866, 874, 876, 884, 911, 922, 960, 966, 977, 977, 986], "highest_longitudinal_frequency_at_gamma_cm-1": 1076, "frequencies_at_zone_boundary_cm-1": {"q = (1/2, 0, 0)": [71, 71, 82, 82, 125, 125, 181, 181, 202, 202, 231, 231, 241, 241, 256, 256, 266, 266, 272, 272, 295, 295, 302, 302, 312, 312, 320, 320, 328, 328, 330, 330, 348, 348, 376, 376, 380, 380, 392, 392, 405, 405, 423, 423, 426, 426, 432, 432, 435, 435, 479, 479, 482, 482, 508, 508, 510, 510, 538, 538, 577, 577, 588, 588, 607, 607, 626, 626, 831, 831, 839, 839, 861, 861, 879, 879, 917, 917, 963, 963, 969, 969, 988, 988], "q = (0, 1/2, 0)": [135, 135, 142, 142, 162, 162, 184, 184, 212, 212, 215, 215, 240, 240, 258, 258, 266, 266, 279, 279, 281, 281, 296, 296, 310, 310, 315, 315, 333, 333, 348, 348, 353, 353, 366, 366, 380, 380, 386, 386, 392, 392, 395, 395, 439, 439, 442, 442, 453, 453, 455, 455, 471, 471, 484, 484, 521, 521, 543, 543, 588, 588, 589, 589, 615, 615, 616, 616, 832, 832, 841, 841, 854, 854, 856, 856, 957, 957, 959, 959, 972, 972, 984, 984], "q = (1/2, 1/2, 0)": [143, 143, 143, 143, 162, 162, 162, 162, 221, 221, 221, 221, 252, 252, 252, 252, 270, 270, 270, 270, 289, 289, 289, 289, 312, 312, 312, 312, 335, 335, 335, 335, 370, 370, 370, 370, 378, 378, 378, 378, 393, 393, 393, 393, 442, 442, 442, 442, 453, 453, 453, 453, 479, 479, 479, 479, 531, 531, 531, 531, 587, 587, 587, 587, 616, 616, 616, 616, 836, 836, 836, 836, 856, 856, 856, 856, 958, 958, 958, 958, 977, 977, 977, 977], "q = (0, 0, 1/2)": [157, 157, 164, 164, 169, 169, 178, 178, 189, 189, 200, 200, 214, 214, 264, 264, 265, 265, 285, 285, 297, 297, 299, 299, 308, 308, 310, 310, 314, 314, 330, 330, 333, 333, 357, 357, 365, 365, 370, 370, 373, 373, 395, 395, 428, 428, 452, 452, 467, 467, 482, 482, 487, 487, 507, 507, 521, 521, 527, 527, 556, 556, 576, 576, 594, 594, 637, 637, 836, 836, 849, 849, 866, 866, 889, 889, 895, 895, 902, 902, 1004, 1004, 1051, 1051], "q = (1/2, 0, 1/2)": [161, 161, 168, 168, 170, 170, 171, 171, 189, 189, 204, 204, 212, 212, 275, 275, 275, 275, 278, 278, 287, 287, 293, 293, 297, 297, 302, 302, 325, 325, 336, 336, 347, 347, 351, 351, 365, 365, 369, 369, 375, 375, 385, 385, 428, 428, 454, 454, 469, 469, 478, 478, 499, 499, 502, 502, 516, 516, 527, 527, 555, 555, 576, 576, 597, 597, 634, 634, 842, 842, 844, 844, 872, 872, 889, 889, 889, 889, 902, 902, 1004, 1004, 1050, 1050], "q = (1/2, 1/2, 1/2)": [173, 173, 173, 173, 217, 217, 217, 217, 224, 224, 224, 224, 234, 234, 234, 234, 261, 261, 261, 261, 281, 281, 281, 281, 305, 305, 305, 305, 322, 322, 322, 322, 355, 355, 355, 355, 366, 366, 366, 366, 375, 375, 375, 375, 430, 430, 430, 430, 482, 482, 482, 482, 505, 505, 505, 505, 526, 526, 526, 526, 555, 555, 555, 555, 609, 609, 609, 609, 844, 844, 844, 844, 869, 869, 869, 869, 922, 922, 922, 922, 1018, 1018, 1018, 1018], "q = (0, 1/2, 1/2)": [184, 184, 193, 193, 194, 194, 211, 211, 215, 215, 224, 224, 234, 234, 244, 244, 254, 254, 257, 257, 279, 279, 290, 290, 301, 301, 312, 312, 324, 324, 325, 325, 342, 342, 353, 353, 360, 360, 370, 370, 372, 372, 388, 388, 427, 427, 437, 437, 480, 480, 485, 485, 496, 496, 510, 510, 519, 519, 535, 535, 549, 549, 559, 559, 608, 608, 611, 611, 837, 837, 847, 847, 862, 862, 880, 880, 919, 919, 925, 925, 1016, 1016, 1020, 1020]}, "dispersion_cm-1": {"(ζ, 0, 0)": {"ζ = 0": [0, 0, 0, 103, 145, 178, 187, 189, 193, 202, 203, 222, 229, 247, 248, 256, 276, 278, 279, 290, 291, 294, 295, 307, 310, 311, 318, 320, 321, 325, 331, 342, 345, 358, 369, 376, 379, 383, 384, 386, 405, 412, 413, 416, 420, 426, 427, 439, 443, 444, 475, 478, 480, 489, 505, 506, 513, 514, 532, 544, 573, 580, 584, 590, 604, 607, 626, 630, 826, 836, 838, 840, 857, 866, 876, 884, 911, 922, 960, 965, 966, 977, 977, 994], "ζ = 1/4*": [37, 42, 65, 94, 121, 176, 177, 188, 195, 204, 209, 229, 230, 249, 253, 259, 269, 273, 276, 280, 293, 294, 295, 309, 311, 313, 315, 322, 324, 327, 330, 338, 345, 354, 372, 378, 378, 380, 385, 398, 402, 410, 410, 420, 426, 426, 427, 436, 440, 441, 478, 479, 480, 487, 506, 507, 512, 512, 534, 543, 574, 579, 585, 590, 605, 608, 625, 629, 827, 835, 838, 839, 858, 864, 877, 882, 913, 920, 961, 964, 967, 972, 983, 992], "ζ = 1/2": [71, 71, 82, 82, 125, 125, 181, 181, 202, 202, 231, 231, 241, 241, 256, 256, 266, 266, 272, 272, 295, 295, 302, 302, 312, 312, 320, 320, 328, 328, 330, 330, 348, 348, 376, 376, 380, 380, 392, 392, 405, 405, 423, 423, 426, 426, 432, 432, 435, 435, 479, 479, 482, 482, 508, 508, 510, 510, 538, 538, 577, 577, 588, 588, 607, 607, 626, 626, 831, 831, 839, 839, 861, 861, 879, 879, 917, 917, 963, 963, 969, 969, 988, 988]}, "(0, ζ, 0)": {"ζ = 0": [0, 0, 0, 103, 145, 178, 187, 189, 193, 202, 203, 222, 229, 247, 248, 256, 276, 278, 278, 290, 291, 294, 295, 306, 310, 315, 318, 320, 321, 325, 331, 342, 345, 353, 358, 369, 379, 383, 384, 386, 396, 405, 416, 416, 420, 426, 427, 439, 444, 455, 459, 475, 480, 488, 505, 508, 513, 529, 532, 544, 580, 580, 584, 590, 604, 607, 626, 630, 826, 835, 836, 838, 857, 866, 874, 884, 911, 922, 960, 966, 977, 977, 986, 995], "ζ = 1/4*": [67, 70, 117, 140, 157, 168, 179, 190, 193, 210, 220, 230, 234, 242, 254, 259, 266, 267, 277, 277, 286, 296, 300, 301, 303, 309, 310, 314, 332, 339, 341, 341, 352, 356, 362, 369, 372, 383, 388, 390, 390, 399, 402, 404, 430, 433, 437, 440, 449, 455, 459, 465, 471, 482, 494, 500, 507, 530, 533, 546, 582, 586, 589, 590, 607, 609, 622, 625, 827, 834, 838, 838, 855, 860, 863, 870, 931, 938, 963, 965, 975, 975, 984, 991], "ζ = 1/2": [135, 135, 142, 142, 162, 162, 184, 184, 212, 212, 215, 215, 240, 240, 258, 258, 266, 266, 279, 279, 281, 281, 296, 296, 310, 310, 315, 315, 333, 333, 348, 348, 353, 353, 366, 366, 380, 380, 386, 386, 392, 392, 395, 395, 439, 439, 442, 442, 453, 453, 455, 455, 471, 471, 484, 484, 521, 521, 543, 543, 588, 588, 589, 589, 615, 615, 616, 616, 832, 832, 841, 841, 854, 854, 856, 856, 957, 957, 959, 959, 972, 972, 984, 984]}, "(0, 0, ζ)": {"ζ = 0": [0, 0, 0, 103, 145, 178, 187, 189, 193, 202, 204, 222, 229, 247, 248, 256, 276, 278, 278, 290, 291, 291, 294, 299, 307, 310, 318, 321, 321, 325, 331, 342, 345, 353, 358, 369, 379, 383, 386, 391, 396, 412, 416, 420, 420, 426, 427, 439, 444, 459, 469, 476, 478, 480, 506, 508, 513, 529, 532, 544, 551, 580, 584, 590, 607, 626, 630, 647, 826, 835, 836, 838, 857, 866, 874, 876, 884, 911, 922, 966, 966, 977, 986, 1076], "ζ = 1/4*": [88, 90, 127, 159, 172, 174, 176, 178, 194, 202, 213, 228, 233, 238, 240, 255, 259, 264, 266, 279, 292, 295, 298, 299, 300, 306, 311, 314, 323, 323, 336, 337, 343, 347, 348, 361, 364, 372, 377, 379, 383, 389, 417, 421, 423, 423, 453, 453, 456, 456, 479, 482, 487, 489, 497, 512, 518, 520, 521, 523, 554, 574, 582, 584, 602, 609, 620, 648, 831, 836, 840, 846, 864, 867, 878, 879, 889, 903, 916, 928, 987, 993, 1017, 1069], "ζ = 1/2": [157, 157, 164, 164, 169, 169, 178, 178, 189, 189, 200, 200, 214, 214, 264, 264, 265, 265, 285, 285, 297, 297, 299, 299, 308, 308, 310, 310, 314, 314, 330, 330, 333, 333, 357, 357, 365, 365, 370, 370, 373, 373, 395, 395, 428, 428, 452, 452, 467, 467, 482, 482, 487, 487, 507, 507, 521, 521, 527, 527, 556, 556, 576, 576, 594, 594, 637, 637, 836, 836, 849, 849, 866, 866, 889, 889, 895, 895, 902, 902, 1004, 1004, 1051, 1051]}}, "density_of_states": {"bin_width_cm-1": 100, "percent_of_modes": [1, 9, 19, 22, 14, 11, 5, 0, 10, 7, 3]}, "mean_frequency_cm-1": 469, "mean_frequency_by_element_cm-1": {"Mg": 325, "Si": 596, "O": 508}, "debye_temperature_of_the_mean_frequency_K": 899, "widest_gap_cm-1": 178, "branch_groups": [{"branches": 68, "range_cm-1": [0, 648], "kinetic_energy_percent": {"O": 55, "Mg": 35, "Si": 10}}, {"branches": 16, "range_cm-1": [826, 1076], "kinetic_energy_percent": {"O": 66, "Si": 32}}], "zero_point_energy_meV_per_atom": 87.2, "vibrational_free_energy_meV_per_atom": {"50 K": 87, "100 K": 87, "200 K": 82, "298 K": 71, "600 K": 6, "1000 K": -132}, "vibrational_entropy_J_per_K_mol_atoms": {"50 K": 0.2, "100 K": 1.9, "200 K": 7.6, "298 K": 13.3, "600 K": 27.1, "1000 K": 38.9}, "isochoric_heat_capacity_J_per_K_mol_atoms": {"50 K": 0.8, "100 K": 4.6, "200 K": 12.2, "298 K": 16.7, "600 K": 22.1, "1000 K": 23.8}, "isochoric_specific_heat_at_298_K_J_per_g_K": 0.829, "mean_on_site_force_constant_N_per_m": {"Mg": 172, "Si": 758, "O": 299}, "rms_displacement_along_one_axis_at_298_K_Å": {"Mg": 0.071, "Si": 0.058, "O": 0.071}, "rms_displacement_along_one_axis_at_0_K_Å": {"Mg": 0.05, "Si": 0.04, "O": 0.052}, "rms_displacement_by_axis_at_298_K_Å": {"Mg": {"a": 0.074, "b": 0.07, "c": 0.07}, "Si": {"a": 0.062, "b": 0.061, "c": 0.052}, "O": {"a": 0.074, "b": 0.071, "c": 0.066}}}, "measured": ["The measured heat capacity is 16.94 J/(K·mol of atoms), at 298 K (assessed by Robie and Hemingway, U.S. Geological Survey Bulletin 2131, 1995).", "The measured standard entropy is 13.44 J/(K·mol of atoms), at 298 K (assessed by Robie and Hemingway, U.S. Geological Survey Bulletin 2131, 1995).", "The measured highest infrared-active phonon that isn't an LO mode is 987 cm⁻¹, by infrared reflectivity, on a single crystal (quoted by Méheut et al., arXiv:2609.03486, 2026).", "A measured heat capacity is at constant pressure, and so tends to lie above one at constant volume. It also includes any share of the spins and of the conduction electrons.", "A measured entropy includes any share of the spins and of the conduction electrons, and what expansion adds, which a value at a fixed volume leaves out.", "A measured frequency includes anharmonicity, which a harmonic one leaves out, and a mode that the measurement doesn't see can lie higher.", "Measured: Debye temperature 760 K (298 K, from elastic constants, sound velocities).", "Measured: Debye temperature 763 K (300 K, from elastic constants).", "Measured: Debye temperature 760.2 K (olivine, single crystal, 298 K, from elastic constants, Hill average of single-crystal constants, resonance).", "Measured: heat capacity 28.21 cal/(mol K) (olivine, 298 K).", "Measured: heat capacity 118.7 J/(mol K) (forsterite, 298 K).", "Measured: heat capacity 117.4 J/(mol K) (295 K, corrected for uncombined MgO).", "Measured: highest zone-centre phonon 987 cm⁻¹ (single crystal, infrared reflectivity).", "Measured: standard entropy 95.2 J/(mol K) (forsterite, 298 K, calorimetry).", "Measured: standard entropy 94.1 J/(mol K) (forsterite (α), 298 K, calorimetry).", "Measured: standard entropy 95.14 J/(mol K) (forsterite, 298 K)."], "structure": {"cell": {"a": 10.183, "b": 5.974, "c": 4.752}, "sites": [["Mg", "4a", 0, 0, 0], ["Mg", "4c", 0.2233, 0.25, 0.4911], ["Si", "4c", 0.4062, 0.25, 0.9259], ["O", "4c", 0.0535, 0.25, 0.722], ["O", "4c", 0.4084, 0.25, 0.266], ["O", "8d", 0.163, 0.5326, 0.2765]], "relaxed_in": "r²SCAN", "starting_structure": "a measured one from the Crystallography Open Database"}, "ground_state": {"method": "r²SCAN", "program": "our DFT code", "energy_above_hull_meV_per_atom": 0, "magnetic_order": "none"}, "notes_on_the_results": {"notes": ["The zone's boundary is listed only where a wave doubles the cell. The softest mode there has 45% of its kinetic energy on O, 35% on Mg and 21% on Si, and moves the atoms mostly along b.", "The remaining notes are on the crystal's structure and ground state.", "Only estimates put some other structures of this formula higher, so one may still be lower. They rest partly on a stored DFT result in ABINIT's r²SCAN, shifted by a fit to the scale of our DFT code's r²SCAN, and partly on structures that a learned potential relaxed, and DFT didn't."]}, "run_times": {"this_property": ["Our DFT code, r²SCAN single point, 31 runs (28 atoms, 32 k-points): 9 to 36 s each on 4 vCPUs, summing to 11 min.", "Our DFT code, r²SCAN single point, 84 runs (56 atoms, 16 k-points): 11 to 50 s each on 16 vCPUs, summing to 31 min.", "Our DFT code, r²SCAN DFPT permittivity and Born charges with their ground state (28 atoms, 36 k-points): 81 s on 16 vCPUs (AMD EPYC).", "phonopy, phonon spectrum and thermal properties from given force constants (28 atoms): 7 s on 4 vCPUs (AMD EPYC).", "phonopy, phonon density of states from given force constants (28 atoms): 4 s on 4 vCPUs (AMD EPYC).", "phonopy, phonon dispersion from given force constants (28 atoms): 3 s on 4 vCPUs (AMD EPYC).", "Together these used 9.4 vCPU-hours."]}}